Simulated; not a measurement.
{"formula": "SnS2", "space_group": "R-3m", "property": "Seebeck coefficient against doping and temperature", "of": {"carriers": "electrons"}, "method": {"name": "Boltzmann equation at a constant relaxation time, on HSE06's bands with spin–orbit coupling", "program": "The DFT code and BoltzTraP2 26.3.1", "known_error": "In our only tests with gaps over 1 eV in r²SCAN, on three oxides and TiCoSb, whose gaps reach 2.2 eV, it fell short of all 14 measured coefficients, typically by a third. Our tests had bands that were fitted to HSE06's levels at fewer k-points. Our checks add no k-points between the lines that a note describes, so a value can occasionally be off by several times what they show, above all where many bands cross near an edge, as in a supercell."}, "notes": ["Each mass is that of one parabolic band with as many electrons and the same conductivity or Seebeck coefficient.", "The values without an axis are for grains of all orientations side by side.", "While one sign of carrier conducts, the coefficient depends on how the relaxation time changes with energy, and not on its length. The second set of values has scattering in proportion to the density of states, which in doped crystals missed measurements by more, nearly always falling short, and sometimes had the wrong sign.", "The highest power factor is sought among the dopings of 10¹⁷ to 10²¹ per cm³ that give the coefficient the carriers' own sign, and leave the Fermi level within 0.5 eV of the gap.", "Doping only moves the Fermi level in the static crystal's bands, which is crude at 10²¹ per cm³. Phonon drag and polarons are left out, and whether the crystal can be so doped or so heated isn't calculated.", "The remaining notes are on the crystal's structure and ground state.", "A crystal with this formula and space group has been made, but this one began from another, predicted structure, and needn't have the same arrangement of atoms.", "The gap in r²SCAN+rVV10 is typically 20 to 30% too narrow, by our tests."], "values": {"net_doping_per_cm3": [1e+18, 1e+19, 1e+20, 1e+21], "seebeck_coefficient_microvolt_per_K": {"300 K": [-553, -355, -166, -31], "600 K": [-627, -428, -233, -66], "900 K": [-670, -472, -275, -100]}, "seebeck_coefficient_with_scattering_by_density_of_states_microvolt_per_K": {"300 K": [-522, -325, -141, -24], "600 K": [-604, -406, -214, -42], "900 K": [-645, -447, -250, -63]}, "seebeck_coefficient_by_axis_microvolt_per_K": {"a": {"300 K": [-554, -357, -168, -31], "600 K": [-629, -430, -235, -67], "900 K": [-671, -473, -276, -101]}, "c": {"300 K": [-532, -334, -137, -24], "600 K": [-593, -394, -198, -58], "900 K": [-637, -439, -243, -91]}}, "conductivity_over_relaxation_time_1e18_per_ohm_m_s": {"300 K": [0.056, 0.56, 5.5, 48], "600 K": [0.054, 0.53, 5.3, 48], "900 K": [0.051, 0.51, 5.1, 47]}, "conductivity_over_relaxation_time_by_axis_1e18_per_ohm_m_s": {"a": {"300 K": [0.078, 0.78, 7.8, 70], "600 K": [0.076, 0.76, 7.5, 69], "900 K": [0.073, 0.73, 7.3, 68]}, "c": {"300 K": [0.012, 0.12, 1.1, 4.7], "600 K": [0.0089, 0.089, 0.82, 4.8], "900 K": [0.0073, 0.073, 0.69, 4.9]}}, "fermi_level_above_the_conduction_band_bottom_eV": {"300 K": [-0.11, -0.04, 0.03, 0.25], "600 K": [-0.26, -0.14, -0.01, 0.24], "900 K": [-0.43, -0.25, -0.06, 0.23]}, "conductivity_mass_in_electron_masses": {"300 K": [0.5, 0.5, 0.51, 0.58], "600 K": [0.53, 0.53, 0.53, 0.59], "900 K": [0.55, 0.55, 0.55, 0.6]}, "seebeck_mass_in_electron_masses": {"300 K": [1.6, 1.6, 1.5, 1.0], "600 K": [1.4, 1.4, 1.4, 1.1], "900 K": [1.3, 1.3, 1.3, 1.2]}, "highest_power_factor_over_relaxation_time_1e10_W_per_m_K2_s": {"300 K": 15, "600 K": 33, "900 K": 52}, "doping_at_that_power_factor_per_cm3": {"300 K": 1e+20, "600 K": 2e+20, "900 K": 4e+20}, "seebeck_coefficient_at_that_power_factor_microvolt_per_K": {"300 K": -154, "600 K": -161, "900 K": -159}, "gap_of_these_bands_eV": 2.17}, "structure": {"cell": {"a": 3.661, "c": 35.928}, "sites": [["Sn", "6c", 0, 0, 0.0829], ["S", "6c", 0, 0, 0.2097], ["S", "6c", 0, 0, 0.3755]], "relaxed_in": "r²SCAN+rVV10", "starting_structure": "a calculated one from the Open Quantum Materials Database"}, "ground_state": {"method": "r²SCAN+rVV10", "program": "dft", "energy_above_hull_meV_per_atom": 0, "magnetic_order": "none"}, "notes_on_the_results": {"notes": ["HSE06's levels were calculated at every k-point. A rough fit to them, from r²SCAN's bands, served only to choose the first of those k-points.", "The bands have a gap of 2.17 eV, against a gap of 1.62 eV in r²SCAN with spin–orbit coupling.", "Within 0.3 eV of their bottom, the conduction bands have minima at the zone-boundary point k = (0.5, 0, 0.5) (3 valleys). Here k is in the reciprocal axes of the conventional cell. Valleys with a barrier of under 15 meV between them count as one. Where two bands cross, the interpolation can make the crossing look like a valley.", "The sums count the calculated bands' states within 1.2 eV of the band edges, with BoltzTraP2's limit on the Fermi function's argument (fd._FD_XMAX) set to 60. For the second set, our script finds the mean squared velocity at each energy in bins of 0.005 meV, on up to eight randomly shifted k-meshes.", "BoltzTraP2 interpolated the bands from 1,477 k-points that symmetry leaves distinct, and misses further points near the edges by about 2 meV. The crystal's lattice planes lie up to 12.0 Å apart, so each k-point near a band edge was put on a line of 16 across the zone, at right angles to those planes. As a check, the sums were repeated with lines of half as many, and with a Fourier series that is smoother from one line to the next, each time with other random shifts. That changes the given tables of Seebeck coefficients and conductivities by 1% or less, with a coefficient's size taken as at least 86 μV/K and at most 500."]}, "run_times": {"this_property": ["r²SCAN single point, 2 runs (6 atoms): 6 s (100 k-points) and 7 s (338 k-points) on 4 vCPUs (AMD EPYC).", "r²SCAN single point with band energies, 4 runs (6 atoms, 100 k-points): from 6 s (bands at 27 k-points) to 8 s (bands at 51 k-points) on 4 vCPUs (AMD EPYC), summing to 28 s.", "r²SCAN+SOC single point with band energies, 4 runs (6 atoms, 100 k-points): from 11 s (bands at 88 k-points) to 29 s (bands at 179 k-points) on 16 vCPUs (Intel Xeon), summing to 67 s.", "r²SCAN+SOC single point with band energies, 2 runs (6 atoms, 100 k-points): 7 s (bands at 9 k-points) and 10 s (bands at 8 k-points) on 4 vCPUs (Intel Xeon).", "Gaussian-process model of a hybrid's correction to the bands, 4 runs: 2 to 3 s each on 4 vCPUs (AMD EPYC), summing to 9 s.", "HSE06+SOC single point with band energies, 3 runs (6 atoms, 49 k-points, light settings): from 69 s (bands at 20 k-points) to 2.2 min (bands at 28 k-points) on 16 vCPUs (Intel Xeon), summing to 4.7 min.", "HSE06+SOC single point with band energies, 7 runs (6 atoms, 49 k-points, light settings): from 1.8 min (bands at 65 k-points) to 25 min (bands at 262 k-points) on 16 vCPUs (Intel Xeon), summing to 82 min.", "BoltzTraP2, band interpolation and Boltzmann transport, 3 runs (6 atoms, 12 bands): from 22 s (745 irreducible k-points) to 41 s (1,477 irreducible k-points) on 4 vCPUs (AMD EPYC), summing to 1.7 min.", "BoltzTraP2, band interpolation and search for valleys (6 atoms, 12 bands, 387 irreducible k-points): 6 s on 4 vCPUs (AMD EPYC).", "Together these used 24 vCPU-hours."]}}